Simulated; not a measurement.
{"formula": "Mg4MnTe4Se", "space_group": "I-4", "property": "surface energy and band edges", "of": {"face": "(1 0 1)", "terminations": ["Te, with Mg at 0.32 Å beneath it as cut", "Mg, with Te at 0.41 Å beneath it as cut"]}, "method": {"name": "r²SCAN+rVV10 on a slab", "program": "dft"}, "notes": ["The cut breaks 6.8 Mg–Te (2.78 to 2.79 Å) and 1.7 Mg–Se (2.58 Å) bonds per nm², for the two new faces together.", "The slab's two sides differ, so its energy and stress are their means, and any pair of numbers is in the order of the terminations.", "The slab is bare and stoichiometric. A learned potential (PET-OMat) chose its cut.", "The values leave out spin–orbit coupling.", "The remaining notes are on the crystal's structure and ground state.", "Without a U, the gap in r²SCAN+rVV10 of a compound with moments on an open d shell can be several times too narrow.", "With spin–orbit coupling a gap in r²SCAN+rVV10 is usually too narrow, so it needn't be nearer the real one than the gap without.", "r²SCAN+rVV10 can choose the wrong magnetic order, or give one to a crystal that really has none."], "caution": "Some of these results are doubtful; see the notes after them.", "structure": {"cell": {"a": 9.968, "c": 6.315}, "sites": [["Mg", "8g", 0.0946, 0.3089, 0.4828], ["Mn", "2a", 0, 0, 0], ["Te", "8g", 0.0989, 0.7985, 0.7536], ["Se", "2c", 0, 0.5, 0.25]], "relaxed_in": "r²SCAN+rVV10", "starting_structure": "a calculated one, made by putting other elements into a structure from the Materials Project or the Crystallography Open Database and relaxing it with the learned potential PET-OMat", "slab": {"atoms": 60, "thickness_A": 16.0, "surface_cell": {"a": 9.97, "b": 11.8, "gamma": 90.0}}}, "values": {"mean_surface_energy_J_per_m2": null, "ionisation_energy_eV": null, "electron_affinity_eV": null}, "ground_state": {"method": "r²SCAN+rVV10", "program": "dft", "energy_above_hull_meV_per_atom": 21, "magnetic_order": "antiferromagnetic"}, "notes_on_the_results": {"notes": ["As cut, the slab has an electric field inside, from a polar cut or from charge that passes between its sides, and it wasn't relaxed. Another termination of this face needn't have one. Such a field tilts a slab's levels, and makes its energy depend on its thickness. So its figures are unreliable, and none is given as a value.", "The remaining notes are on the crystal's structure and ground state.", "The ground state's band edges weren't searched for again with spin–orbit coupling, so its gap with that may be too wide."], "on_the_method": {"known_error": "None applies, since it gives no value."}}, "run_times": {"this_property": ["The learned potential PET-OMat, first guess at the structure, which DFT may not use (20 atoms): 7 s on 4 vCPUs (AMD EPYC).", "The learned potential PET-OMat, screening and relaxations of candidate slabs, 6 runs: from 11 s (at most 96 atoms) to 4.2 min (at most 96 atoms, 11 faces) on 16 vCPUs, summing to 13 min.", "r²SCAN+rVV10 relaxation in a fixed cell, 9 runs (spin-polarised, cell with vacuum): from 96 s (40 atoms, 6 k-points, 5 steps) to 9.1 min (120 atoms, 4 k-points, 5 steps) on 16 vCPUs (AMD EPYC), summing to 32 min.", "r²SCAN+rVV10 relaxation in a fixed cell (160 atoms, 2 k-points, spin-polarised, cell with vacuum, 4 steps): 3.6 min on 32 vCPUs (Intel Xeon).", "r²SCAN+rVV10 single point, 32 runs (spin-polarised): from 17 s (20 atoms, 32 k-points) to 12 min (60 atoms, 30 k-points, cell with vacuum) on 16 vCPUs (AMD EPYC), summing to 1.7 h.", "r²SCAN+rVV10 single point (120 atoms, 20 k-points, spin-polarised, cell with vacuum): 27 min on 32 vCPUs (Intel Xeon).", "r²SCAN+rVV10 single point with band energies, 4 runs (spin-polarised, cell with vacuum): from 4.3 min (60 atoms, 8 k-points, bands at 17 k-points) to 15 min (120 atoms, 4 k-points, bands at 14 k-points) on 16 vCPUs, summing to 37 min.", "r²SCAN+rVV10 single point with band energies (20 atoms, 16 k-points, bands at 1 k-point, spin-polarised): 31 s on 4 vCPUs (AMD EPYC).", "r²SCAN+rVV10 single point with band energies (160 atoms, 4 k-points, bands at 10 k-points, spin-polarised, cell with vacuum): 15 min on 32 vCPUs (Intel Xeon).", "HSE06 single point with band energies (20 atoms, 16 k-points, bands at 1 k-point, spin-polarised): 68 s on 32 vCPUs (AMD EPYC).", "HSE06 single point, 5 runs (spin-polarised, cell with vacuum): from 1.9 min (40 atoms, 2 k-points) to 7.8 min (40 atoms, 6 k-points) on 16 vCPUs (AMD EPYC), summing to 25 min.", "Together these used 80 vCPU-hours.", "These runs were for 7 cuts of its faces together."]}}